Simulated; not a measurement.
{"formula": "Li3BS3", "space_group": "Pnma", "property": "point defect", "of": {"defect": "interstitial B"}, "method": {"name": "r²SCAN supercell at one k-point, searched from several starting structures in PBEsol, corrected for its size, and set against HSE06's band edges", "program": "VASP 6.6.1, with our DFT code for the band edges and the permittivity, and pydefect 0.10.1 for the correction"}, "notes": ["Charges from +3 to −1 were calculated, in a supercell of 56 atoms whose images lie 10.2 Å apart. There, at one mean-value k-point, away from Γ, VASP relaxed nine defect structures with PBEsol, and then, with r²SCAN, the best at each charge that the defect held. A relaxation stops, often at its first step in the second functional, once it is predicted to gain under 4 meV more in the first or 8 meV in the second, and that gain is counted. One that runs out of steps may have up to 50 meV left. The size correction (after Kumagai and Oba) uses a static permittivity of 5.4 to 7.3 by axis.", "Each charge's spin was chosen at a k-point that splits degenerate levels, and in PBEsol unless another came close there, so a higher one may be the true one. Only its likeliest places were calculated, so a lower one may have been missed. Only the nearest neighbours are listed, so longer bonds may be left out.", "The remaining notes are on the crystal's structure and ground state.", "The gap in r²SCAN is typically 20 to 30% too narrow, by our tests."], "caution": "Some of these results are doubtful; see the notes after them.", "values": {"stable_charges": null, "transition_levels": null, "formation_energy_with_fermi_level_at_valence_band_top_eV": null, "formation_energy_with_fermi_level_in_mid_gap_eV": null}, "structure": {"cell": {"a": 8.117, "b": 10.099, "c": 6.164}, "sites": [["Li", "4c", 0.0045, 0.25, 0.0479], ["Li", "8d", 0.17, 0.5095, 0.6039], ["B", "4c", 0.3809, 0.25, 0.8824], ["S", "4c", 0.2976, 0.25, 0.1584], ["S", "8d", 0.078, 0.5939, 0.2417]], "relaxed_in": "r²SCAN", "starting_structure": "a measured one from the Crystallography Open Database"}, "ground_state": {"method": "r²SCAN", "program": "our DFT code", "energy_above_hull_meV_per_atom": 0, "magnetic_order": "none"}, "notes_on_the_results": {"notes": ["The band edges are HSE06's, by our DFT code, 4.1 eV apart. Aligned by the mean electrostatic potential, HSE06's valence-band top lies 0.46 eV below r²SCAN's, and its conduction-band bottom 0.18 eV above r²SCAN's, whose gap is 3.49 eV with the supercell's settings. Unless it is said below, a deep level stays put while those edges move, so its depth changes by that edge's shift.", "The defect's levels aren't settled, since at a charge of +3 and +1 the whole cell rearranged. Started from the same rearrangement, the perfect supercell gains nothing that matters in PBEsol, so the rearrangement is the defect's own, and reaches too far for this cell.", "The study goes on without counting those runs of the defect, so none of the numbers below is settled. That leaves no calculated state at a charge of +3, though one there may be stable. It may lie far lower, so any formation energy below may be far too high, and any charge beyond those that were calculated is a guess. As the Fermi level rises through the gap, the defect's charge goes from +2 to 0, then −1. (+2/0) isn't settled: it comes out 0.83 eV above the valence-band top and 3.31 eV below the conduction-band bottom, but would move towards the trapped hole's level by as much as that one is too deep, divided by its change of charge. The crossing (+2/−1) doesn't depend on that, and lies 1.27 eV above the valence-band top. (0/−1) lies 2.16 eV above the valence-band top and 1.97 eV below the conduction-band bottom: its hole traps itself on and around one B (one with 2 B neighbours). That comes from the closed shell's own orbital, counted from the band edge, which avoids the self-interaction that spreads such a carrier. This level moves with that edge, so HSE06's shift is no part of its depth. In our tests a carrier that spreads this far over its neighbours came out 0.2 to 0.3 eV too deep in a cell of the usual size.", "At a charge of +2, with one unpaired electron and 65% of the atoms' spin on one B, it has 2 S at 1.80 Å, and 2 Li atoms have moved 0.8 to 0.9 Å away from it. At a charge of −1, it has 2 B at 1.64 to 1.74 Å and 1 S at 1.88 Å, and 2 B atoms have moved 0.7 to 0.8 Å off their sites. At a charge of 0 the defect has the trapped hole. 28% of its orbital is on one B, with 23% on another B and 35% in all on three S nearby. The first B's 2 bonds to B, of 1.64 to 1.74 Å, change by between −0.02 and +0.11 Å. The angle between those two bonds opens from 142° to 164°. A bond forms between one B and one S, which close from 2.61 to 1.94 Å.", "Formation energy, not settled: 3.03 eV with the Fermi level in mid-gap (1.38 eV at the valence-band top and 1.06 eV at the conduction-band bottom), under the conditions of growth that favour the defect most, with a chemical potential, counted from the element at 0 K, of −0.28 eV for B, in equilibrium with solid Li₂S from the Materials Project and solid Li₄B₉S₉ (structure by analogy). Under the conditions that favour it least, it costs 1.18 eV more.", "At a charge of 0 the defect can capture an electron from the conduction-band bottom, which frees 1.97 eV. Its luminescence isn't settled, since its levels aren't, so these numbers are only for information. The atoms then move, by 4.9 amu^½ Å in mass-weighted distance, and give 1.23 eV to phonons, so the emission peaks at 0.75 eV. Of that relaxation, 0.24 eV is the correction for the cell's size, mostly for the ions' polarisation beyond it. The motion and its forces are only those within the cell. By the forces that set off that motion, the phonons' mean energy is 52 meV, and so the Huang–Rhys factor is 24. That makes the band 0.59 eV wide at half its height in the cold, and 0.68 eV at 300 K. The two states' parabolas cross 0.11 eV up, which is the classical barrier to capture without light. Any error in HSE06's gap passes into these energies.", "At a charge of +3 and +1 at least one starting structure didn't settle, or rearranged the whole cell, and is left out.", "These further numbers aren't settled. States at a charge of +3 and +1 aren't counted, since the whole cell rearranged. If they are counted, then by r²SCAN's own states, at +3, +2, +1, 0 and −1, without the trapped one, (+3/0) lies 1.56 eV above the valence-band top, and the uncounted state at a charge of +1 misses being stable by 0.63 eV.", "The remaining notes are on the crystal's structure and ground state.", "Only estimates put some other structures of this formula higher, so one may still be lower. They rest partly on a stored DFT result in ABINIT's r²SCAN, shifted by a fit to the scale of our DFT code's r²SCAN, and partly on a structure that a learned potential relaxed, and DFT didn't."], "on_the_method": {"known_error": "This sort of defect wasn't checked systematically, but donors' levels deeper than 0.1 eV were 0.4 eV from measured ones on average, and anion vacancies' 0.6 eV; formation energies were 0.5 eV off for Schottky and Frenkel pairs, nearly all in halides, and a like calculation of neutral oxygen vacancies was 0.8 eV off."}}, "run_times": {"this_property": ["Our DFT code, r²SCAN single point (28 atoms, 24 k-points): 9 s on 4 vCPUs (AMD EPYC).", "Our DFT code, HSE06 single point with band energies (28 atoms, 12 k-points, bands at 4 k-points): 93 s on 16 vCPUs (AMD EPYC).", "Our DFT code, r²SCAN single point with band energies (28 atoms, 54 k-points, bands at 4 k-points): 5 s on 16 vCPUs (AMD EPYC).", "Our DFT code, r²SCAN DFPT Γ-point phonons, permittivity and Born charges with their ground state (28 atoms, 24 k-points, further k-points of its own for the field's response): 48 s on 16 vCPUs (AMD EPYC).", "pydefect, finite-size charge corrections, 19 runs: 2 to 9 s each on 4 vCPUs (AMD EPYC), summing to 95 s.", "Its runs, timed or not, include those on the perfect crystal, and any on an element, but not those behind its hull of competing phases."]}}